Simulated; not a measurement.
{"step": "Al(CH3)2Cl* → Al(CH3)Cl* + CH3*", "covered_by": "PF3*, 3 in the cell, or 2.9 a nm²", "face": "IrAl(110)", "about": "Part of a network of reactions for the thermal atomic layer deposition of IrAl on itself. The slab was cut from the crystal at rev-vdW-DF2's lattice (a = 3.006 Å), and is 6.5 Å thick, with its lowest 50% of atoms held and Al and Ir outermost. In rev-vdW-DF2 it had the lowest surface energy, by only 1 to 3%, of 8 endings of 5 low-index faces that aren't polar, each in its smallest cell, at chemical potentials midway between those of the film's equilibria with its two neighbouring solids. In rev-vdW-DF2's tests of this slab with Cl, CO and an adatom, a finer k-mesh than the energies' moved an energy of adsorption by up to 0.04 eV (2.2%), a wider cell (where the site was the same) by 0.02 eV (1.0%), and more held layers by 0.08 eV (4.1%), where the percentages are of those energies' mean size.", "method": "Plane-wave PAW DFT in our DFT code. rev-vdW-DF2 made the structures and vibrations, from starts that learned potentials proposed, and r²SCAN+rVV10, optB88-vdW and RPBE are single points on those structures. optB88-vdW is close kin to rev-vdW-DF2, so their agreement shows little. RPBE has no dispersion, so it binds large fragments too weakly, to the slab and to each other. A star marks what is adsorbed. Energies are electronic, with no zero-point energy unless they say so. PET-MAD ran with D3 dispersion. The slab is Al32Ir32, with its lowest 32 atoms held, in a cell of 1.02 nm² by 25 Å, with a dipole correction. Its k-mesh is 2×2 shifted for structures and 3×3 for energies, which are extrapolated from a Gaussian smearing of 0.2 eV. Each energy had a search for lower electronic states. rev-vdW-DF2's also tested for a magnet, and the other methods have spin only where it found one. In a bond or a structure the slab's atoms are marked (s) and the layer's (l), and z is from the slab's highest atom under the layer alone. Atoms count as bonded within 1.22 times the sum of their covalent radii plus 0.1 Å, and hollows of different stacking aren't told apart. Wavenumbers are with the slab held still, so by the reduced mass the stretch of a bond to one of its atoms is too low, by up to about half where that atom is much the lighter. The layer is held still too, so the stretch of a heavy atom's bond to one of its light atoms can be several times too low. The layer's copies are spectators, and whatever the equation names is added to them. Every structure has that same count, which stay whole on the slab but are arranged anew, and its energy is taken against the layer alone, as its own search arranged it, which needn't be the lowest way. What is added can squeeze the spectators into the rest of a small cell, which can cost more than on a wide face at this coverage. Only a metal atom that is added, bare or in a complex, may bond to spectators, and not if one of its ligands is their like. Any other bond to one counts as another species, and so as another step. Whether such a layer would form, or last at a process's temperature, isn't tested here. Each reactant and product is at its lowest found, in a cell of its own with the whole layer. But Al(CH3)2Cl* was sought by landing the free molecule, so a lower form may lie behind a barrier. A path may pass through such a form, and the values still count from the given one.", "the_layer_alone_in_rev-vdW-DF2": {"copies_by_their_bonds": {"P to 1 Ir": 3}}, "search": "The learned potential PET-MAD began 18 scans and 40 guesses with the bonds half made, tried tops in 64 further arrangements of the spectators, and refined the lowest. DFT tried 1 of its lowest paths, and a lower one may exist. Moves between sites, of the spectators too, are taken to be faster than the step.", "known_errors": ["Against 15 barriers of small molecules on Ru, Rh, Ir and NiAl, derived from measurements (three are those of functionals that match molecular beams, one of them RPBE), the mean absolute error was 0.41 eV (46% of the mean size) in rev-vdW-DF2, 0.50 (55%) in r²SCAN+rVV10, 0.35 (39%) in optB88-vdW and 0.16 (18%) in RPBE. On average rev-vdW-DF2 put the 7 from the gas 0.56 eV (77%) too low, the 5 splittings on the surface 0.29 eV (31%) too low and the 3 recombinations 0.28 eV (22%) too high. In rev-vdW-DF2, 29 differences between them of over 0.2 eV (0.87 on average) were 58% off, and 86% had the right sign. So rev-vdW-DF2 missed our pass mark (0.2 eV and 25%, with differences under 50% off and 85% right in sign). RPBE met it. Trends between faces are barely tested. No measured case had a halogen, a precursor or a large ligand, or was on Mo or a silicide.", "In all 26 whole reactions that were checked against tabulated enthalpies (of metal halides, carbonyls and RuO₄), all four methods put the way from the gaseous precursor to the film too far uphill, by a mean 1.6 to 1.9 eV a molecule (47% to 57% of the mean size). Their spread doesn't show this error, and how it's shared among the steps is unknown.", "That check is of clean faces. Among spectators only two values were checked, water's binding among O on Ru and CO's barrier to burning among O on Rh (with 0.44 of a layer, against the measured 0.5), and the mean absolute error was 0.18 eV (20% of the mean size) in rev-vdW-DF2, 0.33 (37%) in r²SCAN+rVV10, 0.18 (21%) in optB88-vdW and 0.27 (30%) in RPBE. These are too few for a pass.", "A lower arrangement may exist. A fragment that is no step's reactant has seldom had such a start.", "Of 161 random states and tops on covered faces, a search twice as long from another seed found one lower by over 0.1 eV for 29 (18%), by 1.12 eV at most, and only a higher one for 25. It found one for 1 of the 2 that had none.", "In 14 random cases with no spin in the narrower cells, VASP's r²SCAN+rVV10 gave the saddles' heights over their two ends within 0.008 eV of this program's on average (1.0% of their mean size), and 0.04 eV at worst."], "outcome": "The top is a saddle that was converged on DFT's forces, with a negative curvature along its mode. DFT relaxations from its two sides gave the structures before and after it. Those could stop at 0.05 eV/Å, so either may be a shelf and no true minimum. The Al–C distance is already 2.70 Å in the minimum before this saddle, as such a bond is stretched in the reactant too.", "top_above_the_reactants_eV": {"covered": {"rev-vdW-DF2": 0.21, "r²SCAN+rVV10": 0.15, "optB88-vdW": 0.26, "RPBE": 0.25, "range": "0.11 eV, 51% of their mean size (0.11 eV without RPBE)"}}, "top_above_the_free_molecule_eV": {"covered": {"rev-vdW-DF2": -1.44, "r²SCAN+rVV10": -1.87, "optB88-vdW": -1.4, "RPBE": 0.22, "range": "2.09 eV, 170% of their mean size (0.47 eV without RPBE)", "signs": "differ, but only by RPBE's"}}, "entrance": "PET-MAD pressed the molecule through the layer onto the slab and lifted it off in several ways, and DFT relaxed only the highest point of the lowest one or two, with the height of its centre held and springs that keep its bonds from stretching far, which can raise it. A point whose layer then moved by over 0.8 Å is passed over, so the easiest way in may be lower. It lay 4.8 Å from the slab, and at -0.22 eV against the free molecule in rev-vdW-DF2. So no clear barrier over the gas was seen, but the potential may hide one further in.", "rates": {"about": "By transition-state theory, at kT/h over the highest in free energy of the top and the two sides, with no tunnelling, diffusion or count of equivalent paths. Where two fragments meet, a constant is per site, and is to be multiplied by both coverages. The adsorbate's atoms vibrate harmonically on a rigid slab, with imaginary modes and those under 50 cm⁻¹ raised to that, which understates the entropy of what is loosely bound. They leave out the layer's own vibrations and the entropy of its arrangements. The products apart have no energy here, so no rise to them is counted.", "°C": [200, 300, 400], "forward": {"rev-vdW-DF2_zero_point_change_to_the_top_eV": -0.07, "rev-vdW-DF2_prefactor_over_the_top_at_300_°C_per_s": "4.8e+12", "log10_rate_constant_per_s": {"rev-vdW-DF2": [11.1, 11.4, 11.6], "r²SCAN+rVV10": [11.8, 12.0, 12.1], "optB88-vdW": [10.6, 11.0, 11.3], "RPBE": [10.7, 11.1, 11.4], "range": [1.2, 1.0, 0.8], "range_without_RPBE": [1.2, 1.0, 0.8]}}, "from_the_gas": {"about": "Of an ideal gas that is trapped at every collision, and then either leaves or takes this step, on 15 sites a nm². It assumes a free way to where the path begins, which may be a ready hole in the layer, so the real chance may be orders of magnitude lower.", "collisions_per_site_and_s_at_10_Pa": [8400.0, 7600.0, 7000.0], "log10_chance_per_collision_if_the_way_in_is_free": {"rev-vdW-DF2": [0.0, 0.0, 0.0], "r²SCAN+rVV10": [0.0, 0.0, 0.0], "optB88-vdW": [0.0, 0.0, 0.0], "RPBE": [-8.7, -8.2, -7.7], "range": [8.7, 8.2, 7.7], "range_without_RPBE": [0.0, 0.0, 0.0]}}}, "in_rev-vdW-DF2": {"apart": {"Al(CH3)2Cl*": "Al to 2 Al and 2 Ir; C to 1 Ir; Cl to 1 Al", "CH3*": "C to 1 Ir"}, "along_the_path": {"before": {"eV_against_the_top_on_the_structures_mesh": -0.21, "parting_Al1–C2_Å": 2.7, "bonded": "Al to 2 Al and 2 Ir; C to 1 Ir; Cl to 1 Al"}, "top": {"eV_against_the_top_on_the_structures_mesh": 0.0, "parting_Al1–C2_Å": 3.9, "bonded": "Al to 2 Al and 1 Ir; C to 1 Al and 2 Ir; Cl to 1 Al"}, "after": {"eV_against_the_top_on_the_structures_mesh": -0.52, "parting_Al1–C2_Å": 4.25, "bonded": "Al to 2 Al and 2 Ir; C to 1 Ir; Cl to 1 Al"}}, "at_the_top": {"bonds_to_the_slab_Å": {"Al1–Ir(s)": [2.4], "Al1–Al(s)": [3.06, 3.09], "C2–Al(s)": [2.28], "C2–Ir(s)": [2.41, 2.43], "Cl10–Al(s)": [2.69]}, "own_bonds_Å": {"Al1–C6": 1.95, "Al1–Cl10": 2.22}, "bader_charge_e": 0.23, "bader_charges_e": {"Al1": 2.1, "C2": -0.52, "C6": -0.73, "Cl10": -0.83}, "work_function_eV": {"the_layer_alone": 5.23, "with_it": 5.0}, "wavenumbers_cm-1": "29 69 80 99 127 141 157 184 208 266 300 332 406 427 599 628 644 673 1161 1176 1311 1349 1394 1403 2785 2894 2936 2977 3005 3051", "to_the_nearest_spectators_Å": ["H9–F(l) 2.48", "Al1–F(l) 3.00", "Cl10–P(l) 3.36"], "structure_Å": "Al1 0.00 0.00 2.11; C2 1.57 3.55 1.65; H3 2.54 3.99 1.98; H4 1.56 2.56 2.15; H5 0.77 4.15 2.12; C6 1.04 -0.59 3.66; H7 0.34 -0.86 4.45; H8 1.67 0.23 4.04; H9 1.69 -1.45 3.46; Cl10 -1.31 1.63 2.84; Al(s) -1.41 1.88 0.16; Al(s) 2.09 -0.58 -0.09; Ir(s) -0.49 -0.53 -0.18; Al(s) 0.33 4.38 -0.07; Ir(s) 2.95 4.25 -0.20; Ir(s) 1.31 1.93 -0.14; F(l) 4.14 -1.49 3.05; F(l) -1.87 -2.12 3.11; P(l) -2.37 4.75 2.13"}}, "notes": ["The clean face's top is no saddle."], "doubts": ["Some of these results are doubtful; see the notes after them."], "notes_on_the_results": {"doubts": ["Al(CH3)2Cl* is 0.19 eV higher in rev-vdW-DF2 in the lowest pose found with no bond past the usual limit.", "On PET-MAD 6 of 56 starts of Al(CH3)2Cl* broke up, so it may split where it reaches the slab, as most of those starts put it in a ready hole in the layer. Its state is only the lowest that stayed whole.", "On a rigid slab the saddle has no imaginary mode, so its lowest one is left out of the rates."]}, "run_times": ["a search for a fragment's layers with the learned potential PET-MAD (96 atoms): 1,671 s on 16 vCPUs (AMD EPYC).", "anneals by molecular dynamics, and relaxations with a learned potential, and not DFT (76 atoms): 103 s on one shared H100.", "relaxations with a learned potential, and not DFT (76 atoms): 1 s on one shared H100.", "rev-vdW-DF2 relaxation of a slab in our DFT code, 5 runs (76 atoms): 43 to 153 s each on 16 vCPUs (AMD EPYC, Intel Xeon).", "rev-vdW-DF2 single point on a slab in our DFT code, with a search for lower electronic states, 4 runs (76 to 86 atoms): 69 to 295 s each on 16 vCPUs (AMD EPYC, Intel Xeon).", "a search for a fragment's poses with the learned potential PET-MAD (74 atoms): 494 s on 16 vCPUs (AMD EPYC).", "a search for a step's saddles with the learned potential PET-MAD, 2 runs (74 to 86 atoms): 607 to 1,272 s each on 16 vCPUs (Intel Xeon).", "a search for a fragment's poses among spectators with the learned potential PET-MAD (86 atoms): 521 s on 16 vCPUs (Intel Xeon).", "rev-vdW-DF2 search for a saddle and its ends in our DFT code, with the learned potential PET-MAD choosing the steps, 4 runs (86 atoms): 211 to 926 s each on 16 vCPUs (Intel Xeon).", "r²SCAN+rVV10 single point on a slab in our DFT code, with a search for lower electronic states, 2 runs (76 to 86 atoms): 322 to 501 s each on 16 vCPUs (Intel Xeon).", "optB88-vdW single point on a slab in our DFT code, with a search for lower electronic states, 2 runs (76 to 86 atoms): 57 to 80 s each on 16 vCPUs (Intel Xeon).", "RPBE single point on a slab in our DFT code, with a search for lower electronic states, 2 runs (76 to 86 atoms): 50 to 100 s each on 16 vCPUs (Intel Xeon).", "rev-vdW-DF2 force constants of an adsorbate by finite differences in our DFT code, 2 runs (86 atoms): 569 to 1,285 s each on 16 vCPUs (Intel Xeon)."]}